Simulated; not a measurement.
{"formula": "Ti10Sn3Sb3", "space_group": "P-62m", "property": "a calculation that gave no result", "of": {"calculation": "magnetocrystalline anisotropy", "settings": {"functional": "r2SCAN", "self-consistent": false}}, "method": {"name": "magnetocrystalline anisotropy, for the crystal as relaxed in r²SCAN", "program": "dft"}, "notes": ["The remaining notes are on the crystal's structure and ground state.", "r²SCAN can give a metal moments that are too large, or that the real one lacks, and can choose the wrong order."], "structure": {"cell": {"a": 8.043, "c": 5.4}, "sites": [["Ti", "3f", 0.2577, 0, 0], ["Ti", "3g", 0.7787, 0, 0.5], ["Ti", "4h", "1/3", "2/3", 0.2475], ["Sn", "3f", 0.6169, 0, 0], ["Sb", "3g", 0.3976, 0, 0.5]], "relaxed_in": "r²SCAN", "starting_structure": "a calculated one, made by putting other elements into a structure from the Materials Project or the Crystallography Open Database and relaxing it with the learned potential PET-OMat"}, "ground_state": {"method": "r²SCAN", "program": "dft", "energy_above_hull_meV_per_atom": 18, "magnetic_order": "ferromagnetic"}, "notes_on_the_results": {"notes": ["The anisotropy is not settled, since the spins' response to spin–orbit coupling could not be solved."]}, "run_times": {"this_calculation": ["r²SCAN single point with force-theorem magnetic anisotropy, stopped by an error (16 atoms, 175 k-points, spin-polarised): 76 s on 16 vCPUs (AMD EPYC)."]}}